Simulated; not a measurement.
{"formula": "Na2Np2VS6", "space_group": "C2/m", "property": "magnetic ground state among collinear orders", "method": {"name": "r²SCAN", "program": "dft", "known_error": "On compounds of Ce, Yb and the actinides in our tests, it told rightly whether a magnet has a net moment or is an antiferromagnet in 29 of 41, and gave moments to 30 of 43 that have no magnetic order."}, "notes": ["The moments are spins alone, and a site's is that within a sphere whose radius is about 0.4 of its atom's shortest bond.", "A label such as S1 counts that element's sites, in the structure's order.", "The values with spin–orbit coupling rest on a further run, with no atom moved and the spins started along c. All the others leave it out. A small change in an actinide's spin doesn't show that the coupling matters little.", "A partly filled 5f shell has several states in r²SCAN, and a calculation can end in one that is up to 0.1 eV per atom above the lowest, with another gap and another ranking of the magnetic orders.", "The moments on neptunium are the spins alone, without the orbital moment, which opposes the spin and is usually as large or larger. The real moments on neptunium, and their order, may be quite different, or they may vanish.", "r²SCAN puts the filled 5f levels of neptunium too high and the empty ones too low, so the real gap may be much wider than r²SCAN's."], "caution": "Some of these results are doubtful; see the notes after them.", "structure": {"cell": {"a": 6.717, "b": 11.511, "c": 7.052, "beta": 108.23}, "sites": [["Na", "4g", 0, 0.1668, 0], ["Np", "4h", 0, 0.3344, 0.5], ["V", "2c", 0, 0, 0.5], ["S", "4i", 0.2387, 0, 0.2839], ["S", "8j", 0.2301, 0.1605, 0.7178]], "relaxed_in": "r²SCAN", "starting_structure": "a calculated one from the Alexandria database"}, "values": {"magnetic_order": "ferromagnetic", "kind_of_order_is_decided_in_this_method": false, "net_moment_μB_per_formula_unit": 9.0, "magnetisation_T": 0.41, "site_moments_μB": {"Np": 3.09, "V": 2.22, "S1": -0.06, "S2": -0.07}, "with_spin_orbit": {"sizes_of_spin_moments_μB": {"Np": 2.92, "V": 2.23}, "net_spin_moment_μB_per_formula_unit": 8.73}, "without_it_on_the_same_k_points": {"sizes_of_spin_moments_μB": {"Np": 3.09, "V": 2.22}, "net_spin_moment_μB_per_formula_unit": 9.0}, "list_of_orders": [{"order": "parallel spins", "energy_meV_per_magnetic_atom": 0}, {"order": "spins opposed in none of the Np–Np pairs at 3.81 Å, none of the Np–V pairs at 3.86 Å and all of the Np–Np pairs at 7.05 Å", "energy_meV_per_magnetic_atom": 0.4}, {"order": "spins opposed in none of the Np–Np pairs at 3.81 Å, 1/3 of the Np–V pairs at 3.86 Å and half of the Np–Np pairs at 7.05 Å", "energy_meV_per_magnetic_atom": 24}, {"order": "spins opposed in all of the Np–Np pairs at 3.81 Å, 1/3 of the Np–V pairs at 3.86 Å and none of the Np–Np pairs at 7.05 Å", "energy_meV_per_magnetic_atom": 27}, {"order": "Np opposed to V (spins opposed in none of the Np–Np pairs at 3.81 Å, all of the Np–V pairs at 3.86 Å and none of the Np–Np pairs at 7.05 Å)", "energy_meV_per_magnetic_atom": 77}]}, "ground_state": {"method": "r²SCAN", "program": "dft", "energy_above_hull_meV_per_atom": 50}, "notes_on_the_results": {"notes": ["By their coarse meshes of k-points, the list's energies can be several meV off.", "The magnetic order is undecided, since the lowest states are too close to rank with confidence. One of them has opposed spins and no net moment, and the values are for another.", "This is the lowest state found from 14 collinear starts. The list's distances and energies, per Np or V atom, are from rougher runs with fewer k-points, on the structure relaxed from parallel spins. With the full k-points, and relaxed only where that promised a gain, the best other state lies 0.4 meV per Np or V atom higher. The list leaves out further states, from +27 up."]}}